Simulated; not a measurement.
{"fragment": "HCOOH", "formula": "CH2O2", "covered_by": "(EtCp)*, 4 in the cell, or 2.3 a nm²", "abbreviations": {"EtCp": "ethylcyclopentadienyl, C7H9"}, "face": "Mo(110)", "about": "Part of a network of reactions for the thermal atomic layer deposition of Mo on itself. The slab was cut from the crystal at rev-vdW-DF2's lattice (a = 3.149 Å), and is 6.7 Å thick, with its lowest 50% of atoms held. In rev-vdW-DF2's tests of this slab with Cl, CO and an adatom, a finer k-mesh than the energies' moved an energy of adsorption by up to 0.03 eV (1.5%), a wider cell (where the site was the same) by 0.02 eV (0.8%), and more held layers by 0.02 eV (0.9%), where the percentages are of those energies' mean size. ", "method": "Plane-wave PAW DFT in our DFT code. rev-vdW-DF2 made the structures and vibrations, from starts that learned potentials proposed, and r²SCAN+rVV10, optB88-vdW and RPBE are single points on those structures. optB88-vdW is close kin to rev-vdW-DF2, so their agreement shows little. RPBE has no dispersion, so it binds large fragments too weakly, to the slab and to each other. A star marks what is adsorbed. Energies are electronic, with no zero-point energy unless they say so. PET-MAD ran with D3 dispersion. The slab is Mo100, with its lowest 50 atoms held, in a cell of 1.75 nm² by 25 Å, with a dipole correction. Its k-mesh is 2×2 shifted for structures and 3×3 for energies, which are extrapolated from a Gaussian smearing of 0.2 eV. Each energy had a search for lower electronic states. rev-vdW-DF2's also tested for a magnet, and the other methods have spin only where it found one. In a bond or a structure the slab's atoms are marked (s) and the layer's (l), and z is from the slab's highest atom under the layer alone. Atoms count as bonded within 1.22 times the sum of their covalent radii plus 0.1 Å, and hollows of different stacking aren't told apart. Wavenumbers are with the slab held still, so by the reduced mass the stretch of a bond to one of its atoms is too low, by up to about half where that atom is much the lighter. The layer is held still too, so the stretch of a heavy atom's bond to one of its light atoms can be several times too low. The layer's copies are spectators, and whatever the equation names is added to them. Every structure has that same count, which stay whole on the slab but are arranged anew, and its energy is taken against the layer alone, as its own search arranged it, which needn't be the lowest way. What is added can squeeze the spectators into the rest of a small cell, which can cost more than on a wide face at this coverage. Only a metal atom that is added, bare or in a complex, may bond to spectators, and not if one of its ligands is their like. Any other bond to one counts as another species, and so as another step. Whether such a layer would form, or last at a process's temperature, isn't tested here.", "the_layer_alone_in_rev-vdW-DF2": {"copies_by_their_bonds": {"C to 1 Mo; C to 2 Mo (×4)": 3, "C to 1 Mo (×2); C to 2 Mo; C to 3 Mo (×2)": 1}}, "known_errors": ["Against 9 binding energies of H, O and small molecules on Ru, Rh and Ir, derived from measurements, the mean absolute error was 0.33 eV (29% of the mean size) in rev-vdW-DF2, 0.49 (43%) in r²SCAN+rVV10, 0.33 (29%) in optB88-vdW and 0.29 (25%) in RPBE. In rev-vdW-DF2, all of them were too strong. RPBE's error is mostly that of NH₃ and two alkanes, which it binds too weakly or not at all. In rev-vdW-DF2, 7 differences between them of over 0.2 eV (0.61 on average) were 25% off, and 100% had the right sign. So rev-vdW-DF2 missed our pass mark (0.2 eV and 25%, with differences under 50% off and 85% right in sign). Trends between faces are barely tested. No measured case had a halogen, a precursor or a large ligand, or was on Mo or a compound.", "That check is of clean faces. Among spectators only two values were checked, water's binding among O on Ru and CO's barrier to burning among O on Rh (with 0.44 of a layer, against the measured 0.5), and the mean absolute error was 0.18 eV (20% of the mean size) in rev-vdW-DF2, 0.33 (37%) in r²SCAN+rVV10, 0.18 (21%) in optB88-vdW and 0.27 (30%) in RPBE. These are too few for a pass.", "A lower arrangement may exist. A fragment that is no step's reactant has seldom had such a start.", "Of 161 random states and tops on covered faces, a search twice as long from another seed found one lower by over 0.1 eV for 29 (18%), by 1.12 eV at most, and only a higher one for 25. It found one for 1 of the 2 that had none.", "In 14 random cases with no spin in the narrower cells, VASP's r²SCAN+rVV10 gave the saddles' heights over their two ends within 0.008 eV of this program's on average (1.0% of their mean size), and 0.04 eV at worst."], "search": "The learned potential PET-MAD relaxed 73 starts, and then 48 changes to the lowest. Some were set aside, as it broke up (3 starts). Another learned potential relaxed the lowest again. DFT relaxed 4 of the proposed structures.", "reaction": "HCOOH(g) → HCOOH*", "its_energy_eV": {"covered": {"rev-vdW-DF2": -1.48, "r²SCAN+rVV10": -1.71, "optB88-vdW": -1.56, "RPBE": -0.42, "range": "1.29 eV, 100% of their mean size (0.23 eV without RPBE)", "signs": "agree"}, "clean": {"rev-vdW-DF2": -1.69, "r²SCAN+rVV10": -1.93, "optB88-vdW": -1.72, "RPBE": -0.67}}, "rise_from_the_clean_face_eV": {"rev-vdW-DF2": 0.21, "r²SCAN+rVV10": 0.23, "optB88-vdW": 0.16, "RPBE": 0.25, "range": "0.09 eV, 42% of their mean size (0.07 eV without RPBE)", "signs": "agree"}, "in_rev-vdW-DF2": {"bonded": "O to 2 Mo; C to 3 Mo; O to 1 Mo", "bonded_on_the_clean_face": "O to 2 Mo; C to 1 Mo; O to 1 Mo", "bonds_to_the_slab_Å": {"O1–Mo(s)": [2.09, 2.31], "C2–Mo(s)": [2.43, 2.49, 2.69], "O4–Mo(s)": [2.26]}, "own_bonds_Å": {"O1–C2": 1.41, "C2–H3": 1.11, "C2–O4": 1.48, "O4–H5": 0.98}, "bader_charge_e": -1.06, "bader_charges_e": {"O1": -1.1, "C2": 0.54, "H3": 0.01, "O4": -1.05, "H5": 0.54}, "work_function_eV": {"the_layer_alone": 3.34, "with_it": 3.45}, "wavenumbers_cm-1": "152 167 213 298 360 478 502 588 774 894 1119 1194 1271 2852 3452", "to_the_nearest_spectators_Å": ["H5–H(l) 1.93", "O1–H(l) 2.29", "C2–H(l) 2.39"], "structure_Å": "O1 0.00 0.00 1.58; C2 -1.37 0.22 1.80; H3 -1.49 0.81 2.72; O4 -1.96 -1.11 2.06; H5 -1.26 -1.64 2.51; Mo(s) 0.78 -1.40 -0.08; Mo(s) -0.14 1.17 -0.14; Mo(s) -2.06 -1.50 -0.16; Mo(s) -2.80 1.18 0.08; H(l) -1.66 -3.53 2.54; H(l) 1.73 -0.16 3.07; H(l) -3.63 0.39 2.57"}, "notes": ["Some of the clean face's values are from a cell of another width."], "run_times": ["a search for a fragment's layers with the learned potential PET-MAD (244 atoms): 8,285 s on 16 vCPUs (AMD EPYC).", "anneals by molecular dynamics, and relaxations with a learned potential, and not DFT (164 atoms): 132 s on one shared H100.", "relaxations with a learned potential, and not DFT, 2 runs (164 to 169 atoms): 2 s each on one shared H100.", "rev-vdW-DF2 relaxation of a slab in our DFT code, 8 runs (164 to 169 atoms): 325 to 1,793 s each on 16 vCPUs (AMD EPYC, Intel Xeon).", "a run of our DFT code that needed more memory, 3 runs (164 to 169 atoms): 318 to 641 s each on 16 vCPUs (AMD EPYC, Intel Xeon).", "rev-vdW-DF2 single point on a slab in our DFT code, with a search for lower electronic states, 3 runs (164 to 169 atoms): 258 to 562 s each on 32 vCPUs (AMD EPYC, Intel Xeon).", "a search for a fragment's poses with the learned potential PET-MAD (105 atoms): 440 s on 16 vCPUs (AMD EPYC).", "a search for a fragment's poses among spectators with the learned potential PET-MAD (169 atoms): 1,027 s on 16 vCPUs (Intel Xeon).", "rev-vdW-DF2 single point on a slab in our DFT code, with a search for lower electronic states, 2 runs (164 atoms): 218 to 1,869 s each on 16 vCPUs (Intel Xeon).", "r²SCAN+rVV10 single point on a slab in our DFT code, with a search for lower electronic states, 2 runs (164 to 169 atoms): 503 to 633 s each on 16 vCPUs (AMD EPYC, Intel Xeon).", "optB88-vdW single point on a slab in our DFT code, with a search for lower electronic states, 2 runs (164 to 169 atoms): 128 to 138 s each on 16 vCPUs (AMD EPYC).", "RPBE single point on a slab in our DFT code, with a search for lower electronic states, 2 runs (164 to 169 atoms): 91 to 348 s each on 16 vCPUs (AMD EPYC, Intel Xeon).", "rev-vdW-DF2 force constants of an adsorbate by finite differences in our DFT code (169 atoms): 1,454 s on 16 vCPUs (Intel Xeon)."]}